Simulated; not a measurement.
{"formula": "NaCaVO4", "space_group": "Cmcm", "property": "band gap under pressure", "method": {"name": "r²SCAN, from cells of slightly less and more volume with the shape and atoms relaxed, at 0 K", "program": "dft", "known_error": "In our tests of r²SCAN on nine mostly stiff crystals without moments, the gap's dE/d ln V was on average 1.0 eV from the measured one and its dE/dP 7 meV per GPa, though a soft crystal's error per GPa can be many times that."}, "notes": ["The remaining notes are on the crystal's structure and ground state.", "In a chromate or an alkali metal's vanadate, the gap in r²SCAN can be too wide, as four were by 15 to 23% in our tests."], "caution": "Some of these results are doubtful; see the notes after them.", "structure": {"cell": {"a": 5.876, "b": 9.262, "c": 7.119}, "sites": [["Na", "4c", 0, 0.3204, 0.25], ["Ca", "4a", 0, 0, 0], ["V", "4c", 0, 0.6472, 0.25], ["O", "8f", 0, 0.2469, 0.5576], ["O", "8g", 0.2396, 0.5367, 0.25]], "relaxed_in": "r²SCAN", "starting_structure": "a calculated one from the Materials Project"}, "values": {"gap_slope_with_pressure_meV_per_GPa": 3.5, "gap_slope_with_log_volume_eV": -0.28, "least_direct_gap_slope_with_log_volume_eV": -0.26, "hydrostatic_bulk_modulus_GPa": 79.6}, "ground_state": {"method": "r²SCAN", "program": "dft", "energy_above_hull_meV_per_atom": 13, "band_gap_eV": 4.09, "magnetic_order": "none"}, "notes_on_the_results": {"notes": ["With 2% less and more volume (steps of 0.02 in ln V), and the shape and atoms relaxed, the pressure changes by +1.67 and −1.52 GPa, which is a bulk modulus of 79.6 GPa. Each 1% of volume changes a by 0.37%, b by 0.37% and c by 0.26%.", "The r²SCAN gap changes by +5 meV when squeezed and by −6 meV when stretched, so dE/d ln V is −0.28 eV and dE/dP is 3.5 meV per GPa.", "The least direct gap changes by +5 meV when squeezed and by −6 meV when stretched, so its dE/d ln V is −0.26 eV and its dE/dP is 3.3 meV per GPa.", "A slope of under 1 eV in the volume is within the method's error, so even its sign is unsure.", "The remaining notes are on the crystal's structure and ground state.", "The crystal lies 13 meV per atom above another structure of this formula, one built by analogy with a form of NaCaAsO₄, in space group Pnma."]}, "run_times": {"this_property": ["r²SCAN relaxation in a fixed cell, 8 runs (14 atoms, 192 k-points): from 8 s (2 steps) to 15 s (5 steps) on 16 vCPUs (AMD EPYC), summing to 97 s.", "r²SCAN single point with band energies, 3 runs (14 atoms, 48 k-points, bands at 40 k-points): 11 to 12 s each on 4 vCPUs (AMD EPYC), summing to 34 s.", "Together these used 28 vCPU-minutes."]}}